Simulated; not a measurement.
{"formula": "LiTlSrCl4", "space_group": "P2_1/m", "property": "refractive index and optical absorption", "method": {"name": "r²SCAN+rVV10 by independent particles, moved to HSE06's gap, without excitons, local fields, phonons or spin–orbit coupling", "program": "dft", "known_error": "In our tests on 54 crystals with direct gaps over 1.2 eV, it missed the refractive index measured below the gap by 3% on average, while Abbe numbers were about a quarter too high, and absorption near the edge was often only half the measured."}, "notes": ["If p, d or f levels of Tl form a band edge, spin–orbit coupling mixes them, which can shrink the spread between polarisations.", "The onsets share the error of HSE06's gap. In our tests on ten halides of Tl or Pb, HSE06 without spin–orbit coupling missed the measured gap by 0.3 eV on average, either way.", "In our tests on five halides of Tl or Pb, HSE06's gap with the coupling was 0.4 to 1.0 eV narrower than the measured one.", "Coordinates of k are in the reciprocal axes of the conventional cell.", "The remaining notes are on the crystal's structure and ground state.", "Without spin–orbit coupling, the gap in r²SCAN+rVV10 of a halide of Tl or Pb is typically about 10% too narrow.", "With spin–orbit coupling a gap in r²SCAN+rVV10 is usually too narrow, so it needn't be nearer the real one than the gap without."], "caution": "Some of these results are doubtful; see the notes after them.", "structure": {"cell": {"a": 6.744, "b": 6.728, "c": 8.623, "beta": 109.21}, "sites": [["Li", "2e", 0.2173, 0.25, 0.3014], ["Tl", "2e", 0.7332, 0.25, 0.9368], ["Sr", "2e", 0.7705, 0.25, 0.4449], ["Cl", "2e", 0.4218, 0.25, 0.1367], ["Cl", "2e", 0.4259, 0.25, 0.5764], ["Cl", "4f", 0.0153, 0.4949, 0.7257]], "relaxed_in": "r²SCAN+rVV10", "starting_structure": "a calculated one from the Alexandria database"}, "values": {"refractive_index_at_long_wavelengths": 1.8, "electronic_permittivity": 3.25, "refractive_index_at_589_nm": 1.84, "refractive_index_at_589_nm_by_polarisation": {"along b": 1.82, "nearly perpendicular to the bc plane": 1.82, "at 6° from c": 1.87}, "birefringence_at_long_wavelengths": 0.046, "birefringence_at_589_nm": 0.048, "abbe_number": 33, "onset_of_direct_absorption_at_1_per_μm_eV": 5.66, "onset_above_band_gap_eV": 0.22, "onset_of_direct_absorption_at_10_per_μm_eV": 5.85, "direct_absorption_at_589_nm_per_μm": 0, "efficiency_of_an_ideal_solar_cell_0.5_μm_thick_by_direct_absorption_percent": 0.0}, "ground_state": {"method": "r²SCAN+rVV10", "program": "dft", "energy_above_hull_meV_per_atom": 54, "magnetic_order": "none"}, "notes_on_the_results": {"notes": ["Every transition is moved up by 0.62 eV, which makes the least direct gap 5.65 eV, as in HSE06. The band gap in HSE06 is 5.44 eV, and without phonons nothing is absorbed between the two.", "The transition across r²SCAN+rVV10's least direct gap, at a point near k = (0.48, 0.43, −0.01), is allowed: its Kane energy 2|p|²/m is 1.33 eV, as a mean over polarisations. That is summed over the 2 transitions within about 0.03 eV of the lowest.", "Some polarisation reaches 1 per μm at 5.65 eV, and at 5.79 eV all of them do, a spread of 0.14 eV. The first polarisation lies along b and the last nearly perpendicular to the ab plane, 90° apart.", "Up to 13 eV, the mean ε₂, smoothed by 0.1 eV, has peaks of 5.7 at 7.0 eV and 3.5 at 10.4 eV.", "Spin–orbit coupling, which is left out, narrows the least direct gap by 0.32 eV, and may move the onsets by as much."]}, "run_times": {"this_property": ["HSE06 single point with band energies (14 atoms, 18 k-points, bands at 9 k-points): 23 s on 16 vCPUs (Intel Xeon).", "r²SCAN+rVV10 single point with independent-particle optics (14 atoms, 54 k-points, 131 bands, k·p interpolation between the k-points): 92 s on 4 vCPUs (Intel Xeon).", "r²SCAN+rVV10 single point with independent-particle optics (14 atoms, 54 k-points, 1 k-point for the optics, 48 empty bands): 44 s on 4 vCPUs (Intel Xeon).", "Together these used 15 vCPU-minutes."]}}